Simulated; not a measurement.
{"formula": "Sc3Zn3O", "space_group": "Fd-3m", "property": "surface energy and work function", "of": {"face": "(1 0 0)", "terminations": ["half a plane of Sc, with Sc at 0.74 Å beneath it as cut", "half a plane of Sc, with Sc at 0.74 Å beneath it as cut"]}, "method": {"name": "r²SCAN on a slab", "program": "dft", "known_error": "In our r²SCAN tests, work functions were 0.2 eV too low on average and up to 0.7 (37 faces of 16 crystals), and five elements' mean surface energies within 21% of measurement; compounds' are untested."}, "notes": ["The surface stress is rough: in our test on one face of a metal, it went from 0.8 to 1.9 N/m with the mesh and the thickness.", "The cut leaves half of one plane on each side, and a face that ends in a whole plane can have very different values.", "The cut breaks 28.0 Sc–Zn (2.86 to 3.08 Å), 19.6 Sc–Sc (3.17 to 3.18 Å), 11.2 Zn–Zn (2.57 to 2.74 Å) and 5.6 Sc–O (2.24 Å) bonds per nm², for the two new faces together.", "The slab's two sides end in the same planes, but their atoms may lie differently, so its energy and stress are their means, and any pair of numbers has one for each.", "The slab is bare and stoichiometric. A learned potential (PET-OMat) chose its cut and starting positions, from which r²SCAN relaxed it, with its middle held. A reconstruction may have been missed, and no other thickness was tried."], "structure": {"origin_choice": 2, "cell": {"a": 11.955}, "sites": [["Sc", "48f", 0.4367, 0.125, 0.125], ["Zn", "16c", 0, 0, 0], ["Zn", "32e", 0.2061, 0.2061, 0.2061], ["O", "16d", 0.5, 0.5, 0.5]], "relaxed_in": "r²SCAN", "starting_structure": "a calculated one from the Alexandria database", "slab": {"atoms": 56, "thickness_A": 12.0, "surface_cell": {"a": 8.45, "b": 8.45, "gamma": 90.0}}}, "values": {"mean_surface_energy_J_per_m2": 1.75, "work_function_eV": [3.2, 3.4], "mean_tensile_surface_stress_averaged_over_directions_N_per_m": 1.0, "outer_atoms_move_out_from_slab_middle_A": [{"Sc": -0.13}, {"Sc": -0.07}]}, "ground_state": {"method": "r²SCAN", "program": "dft", "energy_above_hull_meV_per_atom": 0, "magnetic_order": "none"}, "notes_on_the_results": {"notes": ["Another cut of this face gives 1.65 J/m², as the mean of its two sides."]}, "run_times": {"this_property": ["The learned potential PET-OMat, first guess at the structure, which DFT may not use (28 atoms): 9 s on 4 vCPUs (AMD EPYC).", "The learned potential PET-OMat, screening and relaxations of candidate slabs, 4 runs: from 68 s (at most 112 atoms, 1 face) to 4.5 min (at most 112 atoms, 6 faces) on 16 vCPUs (AMD EPYC), summing to 9.5 min.", "r²SCAN relaxation in a fixed cell (56 atoms, 25 k-points, cell with vacuum, 6 steps): 3.7 min on 4 vCPUs (Intel Xeon 6975P-C).", "r²SCAN relaxation in a fixed cell, 3 runs (cell with vacuum): from 75 s (56 atoms, 25 k-points, 5 steps) to 3.5 min (56 atoms, 25 k-points, 7 steps) on 16 vCPUs, summing to 7.0 min.", "r²SCAN relaxation in a fixed cell (84 atoms, 20 k-points, cell with vacuum, 5 steps): 8 s on one H100 GPU.", "r²SCAN single point, 5 runs: from 2.4 min (56 atoms, 49 k-points, cell with vacuum) to 9.6 min (28 atoms, 560 k-points) on 4 vCPUs, summing to 27 min.", "r²SCAN single point, 3 runs (cell with vacuum): from 58 s (56 atoms, 49 k-points) to 1.7 min (84 atoms, 35 k-points) on 16 vCPUs (AMD EPYC), summing to 4.3 min.", "Together these used 7.6 vCPU-hours and 8 s of an H100.", "These runs were for 5 cuts of its faces together."]}}